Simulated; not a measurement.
{"formula": "AgIn3P2Te2", "space_group": "P-4m2", "property": "point defect", "of": {"defect": "Mg on In's site", "site": ["In", "1d", 0, 0, 0.5]}, "method": {"name": "HSE06 supercell at one k-point, with the atoms held where r²SCAN+rVV10 left them after a search in PBEsol, and corrected for its size", "program": "VASP 6.6.1, with our DFT code for the band gap and the permittivities, and pydefect 0.10.1 for the correction", "known_error": "Only two deep acceptors' levels were checked, which were 0.06 and 0.13 eV deeper than measured."}, "notes": ["Charges from +1 to −1 were calculated, in a supercell of 48 atoms whose images lie 9.6 Å apart. There, at one mean-value k-point, away from Γ, VASP relaxed eleven defect structures with PBEsol, and then, with r²SCAN+rVV10, the best at each charge that the defect held. A relaxation stops, often at its first step in the second functional, once it is predicted to gain under 4 meV more in the first or 8 meV in the second, and that gain is counted. One that runs out of steps may have up to 50 meV left. The size correction (after Kumagai and Oba) uses a static permittivity of 11.1 to 11.6 by axis, from our DFT code's perturbation theory with r²SCAN. That functional gives this crystal a direct gap of only 0.35 eV, so the permittivity is a rough one, from a coarse k-mesh that avoids the points of high symmetry. Of two sites it is on the one that is lowest at a charge of −1, by 0.02 eV in PBEsol. Its other charges were started only there, and on another site its levels may differ.", "Only the nearest neighbours are listed, so longer bonds may be left out.", "A shallow level's depth isn't the hybrid's own, since the model takes its mass and permittivity from the study in r²SCAN.", "The remaining notes are on the crystal's structure and ground state.", "The ground state's two gaps alone don't show whether spin–orbit coupling has inverted the bands.", "r²SCAN+rVV10 puts Cu's and Ag's filled d levels too high, so such a compound's gap is typically 0.6 to 1.1 eV too narrow, and can close.", "With spin–orbit coupling a gap in r²SCAN+rVV10 is usually too narrow, unless the bands are inverted, so it needn't be nearer the real one than the gap without."], "caution": "Some of these results are doubtful; see the notes after them.", "values": {"host_band_gap_eV": 0.72, "stable_charges": [0, -1], "transition_levels": [{"charges": "0/-1", "above_valence_band_eV": 0.05, "below_conduction_band_eV": 0.68, "kind": "shallow acceptor"}]}, "structure": {"cell": {"a": 4.301, "c": 12.629}, "sites": [["Ag", "1a", 0, 0, 0], ["In", "1d", 0, 0, 0.5], ["In", "2f", 0.5, 0.5, 0.2755], ["P", "2g", 0, 0.5, 0.3877], ["Te", "2g", 0, 0.5, 0.8642]], "relaxed_in": "r²SCAN+rVV10", "starting_structure": "a calculated one, made by putting other elements into a structure from the Materials Project or the Crystallography Open Database and relaxing it with the learned potential PET-OMat"}, "ground_state": {"method": "r²SCAN+rVV10", "program": "our DFT code", "energy_above_hull_meV_per_atom": 25, "magnetic_order": "none"}, "notes_on_the_results": {"notes": ["VASP then ran HSE06 on two of the defect's structures and on the perfect cell, with the atoms held. Those are the states that were stable in r²SCAN or might become so, and the hybrid hasn't tested any other charge. The valence-band top is the perfect cell's highest level, moved by r²SCAN's step from its k-point to the true top, and the gap of 0.7 eV is HSE06's by our DFT code. These values leave out spin–orbit coupling, which narrows the ground state's gap by 0.12 eV.", "As the Fermi level rises through the gap, the defect's charge goes from 0 to −1. (0/−1) is shallow: no deeper state of its hole was found, and a hydrogen-like model with a calculated band mass of 0.47 free-electron masses binds it by roughly 0.049 eV. No positive state was found to be stable in the gap.", "Counting from the valence-band top, the study from r²SCAN+rVV10's energies, in the same gap, has (0/−1) shallow, about 0.049 eV from the valence-band top by a hydrogen-like model.", "At a charge of −1, it has 4 P at 2.53 Å, where In had 4 P at 2.58 Å.", "In HSE06 some of the charge is in a band at a charge of 0, so that state is left out.", "These further numbers aren't settled. A state at a charge of 0 isn't counted, since some of the charge is in a band. If it is counted, then by HSE06's own states, at 0 and −1, (0/−1) lies 0.11 eV above the valence-band top. The energy of so spread a hole depends on the cell. At its one k-point, the perfect crystal's highest filled level lies 0.07 eV below the valence-band top, and the hole gains up to 0.09 eV by exchange with itself."]}, "run_times": {"this_property": ["Our DFT code, r²SCAN single point, 2 runs (8 atoms): 6 s (36 k-points) and 9 s (144 k-points) on 4 vCPUs (AMD EPYC 9R45).", "Our DFT code, r²SCAN single point with band energies, 4 runs (8 atoms): from 10 s (100 k-points, bands at 3 k-points) to 29 s (100 k-points, bands at 78 k-points) on 4 vCPUs (Intel Xeon), summing to 65 s.", "Our DFT code, HSE06 single point with band energies (8 atoms, 147 k-points, bands at 4 k-points): 2.3 min on 16 vCPUs (AMD EPYC).", "Our DFT code, HSE06 single point (8 atoms, 147 k-points): 84 s on 16 vCPUs (Intel Xeon).", "Our DFT code, r²SCAN DFPT permittivity and Born charges with their ground state (8 atoms, 36 k-points): 3.2 min on 4 vCPUs (Intel Xeon 6975P-C).", "Our DFT code, r²SCAN DFPT Γ-point phonons with their ground state (8 atoms, 36 k-points): 26 min on 4 vCPUs (Intel Xeon Platinum 8375C).", "pydefect, finite-size charge corrections, 11 runs: 1 to 2 s each on 4 vCPUs, summing to 21 s.", "Its runs, timed or not, include those on the perfect crystal, and the semilocal search for the defect's structures."]}}